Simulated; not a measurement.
{"formula": "BN", "space_group": "F-43m", "property": "a dopant's or impurity's charge states, levels and formation energy", "of": {"defect": "P on B's site"}, "series": ["Guests on B's site in BN (F-43m)", "P on B's site in different crystals"], "results": {"r²SCAN": {"method": {"name": "r²SCAN supercell at one k-point, searched from several starting structures in PBEsol, corrected for its size, and set against HSE06's band edges, with the energies of the states that are stable or nearly so from a larger supercell of 280 atoms", "program": "VASP 6.6.1 for the supercells and the alignment of the band edges, and our DFT code for the host's permittivities, gap in HSE06 and competing phases, with our own scripts for the search, the relaxations and the size correction", "known_error": "As it's run here, against 16 measured levels of s and p elements on a site (12 in Si or Ge), this method was 0.09 eV off on average, or 7% of the gap (34% at worst), where guessing mid-gap is 31% off. That passed our mark. It gave no value for 2 more. The tests of the method as it's run here weren't blind: the calculation, and our rules for which values count, were refined after results on those cases had been seen, though nothing was fitted to them. Formation energies were checked only for 8 interstitial 3d metals in Si, and were 0.43 eV (16%) from measured ones on average, and mostly too low.", "formation_energies": "They are VASP's, all raised by 0.07 eV, which is our DFT code's difference from it on single points at a charge of +2, each with its own elements. That is because VASP's PAW files here are lighter."}, "values": {"host_band_gap_in_HSE06_eV": 5.79, "stable_charges": [2, 1, 0], "further_charges_may_be_stable": true, "transition_levels": [{"charges": "+2/+1", "above_valence_band_eV": 4.31, "below_conduction_band_eV": 1.48}, {"charges": "+1/0", "above_valence_band_eV": 4.59, "below_conduction_band_eV": 1.2}], "formation_energy_with_fermi_level_at_valence_band_top_eV": {"+2": -1.25, "+1": 3.06, "0": 7.65}, "formation_energy_with_fermi_level_in_mid_gap_eV": 4.54, "growth_for_these_energies": {"favours_the_defect": "most", "chemical_potentials_from_elements_at_0_K_eV": {"P": 0.0, "B": -1.6}, "in_equilibrium_with": ["N₂ gas at 1000 K and 1 bar", "elemental P"]}, "unpaired_electrons": {"+2": 0, "+1": 1, "0": 0}, "capture_of_a_carrier": {"charge_before": 1, "captures": "hole", "zero_phonon_line_eV": 4.31, "relaxation_energy_eV": 1.48, "mean_phonon_energy_meV": 102, "huang_rhys_factor": 14.5, "classical_barrier_to_nonradiative_capture_eV": 1.37, "emission_peak_if_radiative_eV": 2.84, "emission_width_at_300_K_eV": 0.93}}, "bader_charges": {"method": "Bader's partition of r²SCAN's density in our DFT code, on VASP's structures and spins, in units of e. They are usually much smaller than formal charges.", "by_the_cell's_charge": {"+2": {"guest": 3.7, "atom_that_it_replaces": 2.26, "nearest_neighbours": [{"element": "N", "count": 4, "mean_charge": -2.25, "in_the_perfect_crystal": -2.26}]}, "+1": {"guest": 3.09, "atom_that_it_replaces": 2.26, "nearest_neighbours": [{"element": "N", "count": 4, "mean_charge": -2.26, "in_the_perfect_crystal": -2.26}]}, "0": {"guest": 2.52, "atom_that_it_replaces": 2.26, "nearest_neighbours": [{"element": "B", "count": 1, "mean_charge": 1.92, "in_the_perfect_crystal": 2.26}, {"element": "N", "count": 4, "mean_charge": -2.25, "in_the_perfect_crystal": -2.26}]}}}, "second_code": {"method": "Our DFT code repeated the stable states in r²SCAN as single points on VASP's structures and spins, with its own PAW files and its own energies of the elements. It then searched each for a lower electronic state, with the spin free and the atoms held. The structures, the band edges, any change in a larger supercell and any hydrogen-like estimate are taken from the first calculation, so those aren't checked.", "levels_above_valence_band": {"(+2/+1)": {"VASP_eV": 4.31, "dft_eV": 4.32, "difference_as_percent_of_the_gap": 0.1}, "(+1/0)": {"VASP_eV": 4.59, "dft_eV": 4.53, "difference_as_percent_of_the_gap": -1.1}}, "formation_energy_from_the_elements_in_mid_gap": {"VASP_eV": 6.06, "dft_eV": 6.13, "difference_as_percent": 1.2}, "search_by_charge": {"+2": "It found no state more than 0.05 eV lower.", "+1": "It found no state more than 0.05 eV lower.", "0": "It found no state more than 0.05 eV lower."}}, "g0w0": {"method": "Our DFT code ran G₀W₀ from r²SCAN, without spin–orbit coupling, on the host's own cell, with a k-mesh of 6×6×6, and on the defect's closed shells, with the supercell's 128 sites and one k-point. A closed shell's quasiparticle gives the level with the atoms held, and our own code corrects that for the cell's size, taking its charge as a point. VASP's energy of the relaxation that follows is added where an electron leaves, and subtracted where one arrives. A level that takes several electrons at once is the mean of its steps. These levels weren't converged in the cell's size or checked against measurements, and a d or f level can depend strongly on the functional from which G₀W₀ starts.", "host's_gap_eV": 6.64, "levels": {"(+2/+1)": {"r²SCAN's_level_as_percent_of_HSE06's_gap": 75, "G₀W₀'s_level_above_its_valence_band_eV": 4.75, "as_percent_of_its_gap": 72, "steps": [{"from_charge": 2, "to_charge": 1, "G₀W₀'s_level_with_the_atoms_held_eV": 5.63, "r²SCAN's_relaxation_energy_eV": 0.91, "change_in_a_larger_supercell_eV": 0.04}]}, "(+1/0)": {"r²SCAN's_level_as_percent_of_HSE06's_gap": 79, "G₀W₀'s_level_above_its_valence_band_eV": 4.83, "as_percent_of_its_gap": 73, "steps": [{"from_charge": 0, "to_charge": 1, "G₀W₀'s_level_with_the_atoms_held_eV": 2.51, "r²SCAN's_relaxation_energy_eV": 2.34, "change_in_a_larger_supercell_eV": -0.01}]}}}}, "HSE06": {"method": {"name": "HSE06 supercell at one k-point, with the atoms relaxed from where r²SCAN left them after a search in PBEsol, and corrected for its size, with r²SCAN's changes of energy in a larger supercell of 280 atoms", "program": "Our DFT code, after the semilocal runs in VASP 6.6.1, with our own scripts for the search, the relaxations and the size correction", "known_error": "As it's run here, against 18 measured levels of s and p elements on a site (13 in Si or Ge), this method was 0.08 eV off on average, or 9% of the gap (36% at worst), and mostly too high, where guessing mid-gap is 32% off. That passed our mark. The tests of the method as it's run here weren't blind: the calculation, and our rules for which values count, were refined after results on those cases had been seen, though nothing was fitted to them."}, "values": {"host_band_gap_eV": 5.79, "stable_charges": [2, 1, 0], "further_charges_may_be_stable": true, "transition_levels": [{"charges": "+2/+1", "above_valence_band_eV": 4.28, "below_conduction_band_eV": 1.51}, {"charges": "+1/0", "above_valence_band_eV": 4.37, "below_conduction_band_eV": 1.42}], "capture_of_a_carrier": {"charge_before": 1, "captures": "hole", "zero_phonon_line_eV": 4.28, "relaxation_energy_eV": 1.49, "mean_phonon_energy_meV": 103, "huang_rhys_factor": 14.5, "classical_barrier_to_nonradiative_capture_eV": 1.3, "emission_peak_if_radiative_eV": 2.79, "emission_width_at_300_K_eV": 0.94}}}, "DD-RSH-CAM": {"method": {"name": "DD-RSH-CAM supercell at one k-point, with the atoms relaxed from where r²SCAN left them after a search in PBEsol, and corrected for its size, with r²SCAN's changes of energy in a larger supercell of 280 atoms", "program": "Our DFT code, after the semilocal runs in VASP 6.6.1, with our own scripts for the search, the relaxations and the size correction", "known_error": "As it's run here, against 16 measured levels of s and p elements on a site (13 in Si or Ge), this method was 0.10 eV off on average, or 10% of the gap (42% at worst), and mostly too high, where guessing mid-gap is 31% off. That passed our mark. It gave no value for 2 more. The tests of the method as it's run here weren't blind: the calculation, and our rules for which values count, were refined after results on those cases had been seen, though nothing was fitted to them."}, "values": {"host_band_gap_eV": 6.54, "stable_charges": [2, 1, 0], "further_charges_may_be_stable": true, "transition_levels": [{"charges": "+2/+1", "above_valence_band_eV": 4.82, "below_conduction_band_eV": 1.72}, {"charges": "+1/0", "above_valence_band_eV": 4.89, "below_conduction_band_eV": 1.65}], "capture_of_a_carrier": {"charge_before": 1, "captures": "hole", "zero_phonon_line_eV": 4.82, "relaxation_energy_eV": 1.5, "mean_phonon_energy_meV": 103, "huang_rhys_factor": 14.5, "classical_barrier_to_nonradiative_capture_eV": 1.85, "emission_peak_if_radiative_eV": 3.32, "emission_width_at_300_K_eV": 0.94}}}}, "agreement": "The functionals r²SCAN, HSE06 and DD-RSH-CAM agree that this defect can turn positive (a donor level), and that it is stable at a charge of +2, +1 and 0. A level counts here however deep it is, and needn't dope the crystal. Further charges may be stable in each. Of the levels that can be compared, (+1/0) differs most: r²SCAN, HSE06 and DD-RSH-CAM put it 79%, 75% and 75% of the way up their gaps, and differ by 4% of the gap. These results aren't independent: the hybrids start from r²SCAN's structures and spins, or from each other's, and try no other charge, and r²SCAN takes HSE06's band edges.", "formation_energy_from_the_elements_in_mid_gap": {"about": "The guest comes from its element at 0 K, and any atom that it replaces returns to its own, so no compound limits their chemical potentials. The Fermi level is in the middle of HSE06's gap, and each method has its own lowest charge there. The elements have r²SCAN's structures and magnetic orders in each method, but for weak moments and moves worth under 0.05 eV, and any change that r²SCAN found in a larger supercell is added in each. Unless it's noted otherwise, the r²SCAN and rev-vdW-DF2 values are VASP's, shifted by our DFT code's difference from it on single points in r²SCAN. The HSE06 value comes from the same code and supercells as its levels, with no dispersion forces. The rev-vdW-DF2 value comes from single points in VASP on r²SCAN's structures and spins, at each charge within 0.5 eV of the lowest in r²SCAN. HSE06's and rev-vdW-DF2's formation energies haven't been checked against measurements.", "r²SCAN": {"program": "VASP, shifted towards our DFT code", "charge": 2, "energy_eV": 6.13}, "HSE06": {"program": "our DFT code", "charge": 2, "energy_eV": 6.2, "by_charge_with_fermi_level_at_valence_band_top_eV": {"+2": 0.41, "+1": 4.7, "0": 9.06}}, "rev-vdW-DF2": {"program": "VASP, shifted towards our DFT code", "charge": 2, "energy_eV": 6.58}, "agreement": {"on_the_sign": "they agree", "spread_eV": 0.45, "spread_as_percent_of_the_mean_size": 7}}, "explaining_quantities": {"about": "These are for the first supercell, and the charges that came out stable, except those whose energy is only an estimate. Each functional relaxes from the last one's structure, and stops once it's predicted to gain under 8 meV more (16 in r²SCAN, after its first step), so distances may be a few hundredths of an Å off its own minimum, or still the last one's. One k-point can split bonds that should be equal, by as much as 6% for a soft centre in a narrow gap, and so a splitting of that size doesn't show a real distortion. A guest's move off its site may be false too. Orbitals are Kohn–Sham ones at the supercell's one k-point, which misses the band edges, and count from that functional's own valence-band top with no correction for the cell's charge, so they aren't transition levels. The nearest atoms needn't all be bonded.", "host_band_edges_on_r²SCAN's_structure_with_the_mean_potentials_aligned": {"r²SCAN": {"valence_band_top_eV": 0.0, "conduction_band_bottom_eV": 4.98}, "HSE06": {"valence_band_top_eV": -0.7, "conduction_band_bottom_eV": 5.09}}, "host_static_permittivity_in_r²SCAN_principal_values": [6.9, 6.9, 6.9], "r²SCAN": {"moments_and_shares": "within VASP's atomic spheres", "nearest_atoms_of_the_replaced_atom_Å": {"N": [1.56, 1.56, 1.56, 1.56]}, "by_charge": {"+2": {"nearest_atoms_Å": {"N": [1.61, 1.61, 1.61, 1.61]}, "guest_off_its_site_Å": 0.0, "largest_move_of_a_host_atom_Å": 0.07, "the_cell's_moment_μB": 0, "highest_filled_orbital": {"eV": -0.33, "percent_on_the_guest": 0}, "lowest_empty_orbital": {"eV": 5.03, "percent_on_the_guest": 13}}, "+1": {"nearest_atoms_Å": {"N": [1.64, 1.64, 1.65, 1.74]}, "guest_off_its_site_Å": 0.2, "largest_move_of_a_host_atom_Å": 0.14, "the_cell's_moment_μB": 1, "moment_on_the_guest_μB": 0.18, "highest_filled_orbital": {"eV": 3.44, "percent_on_the_guest": 31}, "lowest_empty_orbital": {"eV": 5.21, "percent_on_the_guest": 17}}, "0": {"nearest_atoms_Å": {"N": [1.64, 1.66, 1.66, 1.85], "B": [1.88]}, "guest_off_its_site_Å": 0.33, "largest_move_of_a_host_atom_Å": 0.45, "the_cell's_moment_μB": 0, "highest_filled_orbital": {"eV": 2.29, "percent_on_the_guest": 18}, "lowest_empty_orbital": {"eV": 5.58, "percent_on_the_guest": 7}}}}, "HSE06": {"moments_and_shares": "Hirshfeld's and Voronoi's, in our DFT code", "nearest_atoms_of_the_replaced_atom_Å": {"N": [1.56, 1.56, 1.56, 1.56]}, "by_charge": {"+2": {"nearest_atoms_Å": {"N": [1.63, 1.63, 1.63, 1.63]}, "guest_off_its_site_Å": 0.0, "largest_move_of_a_host_atom_Å": 0.07, "the_cell's_moment_μB": 0, "highest_filled_orbital": {"eV": -0.36, "percent_on_the_guest": 0}, "lowest_empty_orbital": {"eV": 5.82, "percent_on_the_guest": 14}}, "+1": {"nearest_atoms_Å": {"N": [1.66, 1.66, 1.66, 1.75]}, "guest_off_its_site_Å": 0.2, "largest_move_of_a_host_atom_Å": 0.15, "the_cell's_moment_μB": 1, "moment_on_the_guest_μB": 0.33, "highest_filled_orbital": {"eV": 3.71, "percent_on_the_guest": 32}, "lowest_empty_orbital": {"eV": 5.97, "percent_on_the_guest": 16}}, "0": {"nearest_atoms_Å": {"N": [1.66, 1.67, 1.67, 1.84], "B": [1.88]}, "guest_off_its_site_Å": 0.31, "largest_move_of_a_host_atom_Å": 0.47, "the_cell's_moment_μB": 0, "highest_filled_orbital": {"eV": 2.32, "percent_on_the_guest": 19}, "lowest_empty_orbital": {"eV": 6.38, "percent_on_the_guest": 8}}}}, "DD-RSH-CAM": {"moments_and_shares": "Hirshfeld's and Voronoi's, in our DFT code", "nearest_atoms_of_the_replaced_atom_Å": {"N": [1.56, 1.56, 1.56, 1.56]}, "by_charge": {"+2": {"nearest_atoms_Å": {"N": [1.62, 1.62, 1.62, 1.62]}, "guest_off_its_site_Å": 0.0, "largest_move_of_a_host_atom_Å": 0.07, "the_cell's_moment_μB": 0, "highest_filled_orbital": {"eV": -0.38, "percent_on_the_guest": 0}, "lowest_empty_orbital": {"eV": 6.64, "percent_on_the_guest": 13}}, "+1": {"no_atom_moved_in_this_functional": true, "nearest_atoms_Å": {"N": [1.64, 1.64, 1.65, 1.74]}, "guest_off_its_site_Å": 0.2, "largest_move_of_a_host_atom_Å": 0.14, "the_cell's_moment_μB": 1, "moment_on_the_guest_μB": 0.32, "highest_filled_orbital": {"eV": 3.86, "percent_on_the_guest": 32}, "lowest_empty_orbital": {"eV": 6.81, "percent_on_the_guest": 14}}, "0": {"nearest_atoms_Å": {"N": [1.65, 1.66, 1.66, 1.83], "B": [1.86]}, "guest_off_its_site_Å": 0.31, "largest_move_of_a_host_atom_Å": 0.49, "the_cell's_moment_μB": 0, "highest_filled_orbital": {"eV": 2.34, "percent_on_the_guest": 19}, "lowest_empty_orbital": {"eV": 7.18, "percent_on_the_guest": 6}}}}}, "structure": {"host": {"relaxed_in": "r²SCAN", "relaxed_by": "our DFT code", "cell": {"a": 3.61}, "sites": [["B", "4a", 0, 0, 0], ["N", "4c", 0.25, 0.25, 0.25]], "starting_structure": "a measured one from the Crystallography Open Database"}, "defect_in_r²SCAN": {"supercell_vectors_Å": [[-7.219, 0.0, 7.219], [0.0, 7.219, 7.219], [-7.219, 7.219, 0.0]], "the_16_nearest_atoms_from_the_guest_by_charge_Å": {"+2": [["N", -0.93, -0.93, 0.93], ["N", 0.93, 0.93, 0.93], ["N", 0.93, -0.93, -0.93], ["N", -0.93, 0.93, -0.93], ["B", -1.85, 0.03, 1.85], ["B", -1.85, -1.85, -0.03], ["B", -1.85, -0.03, -1.85], ["B", -1.85, 1.85, 0.03], ["B", -0.02, -1.85, -1.85], ["B", 1.85, 0.02, -1.85], ["B", 1.85, 1.85, -0.02], ["B", -0.03, 1.85, 1.85], ["B", 0.03, 1.85, -1.85], ["B", 1.85, -1.85, 0.03], ["B", 1.85, -0.03, 1.85], ["B", 0.03, -1.85, 1.85]], "+1": [["N", 1.14, 0.84, 0.84], ["N", -0.84, -1.14, 0.84], ["N", -0.84, 0.84, -1.14], ["N", 1.01, -1.01, -1.01], ["B", 0.11, 1.71, 1.71], ["B", -1.71, -0.11, 1.71], ["B", -1.71, 1.71, -0.11], ["B", 1.98, -0.13, 1.72], ["B", 0.13, -1.98, 1.72], ["B", -1.73, -0.13, -1.98], ["B", 0.13, 1.73, -1.98], ["B", -1.73, -1.98, -0.13], ["B", 1.98, 1.73, -0.13], ["B", 1.93, -1.93, -0.09], ["B", 0.09, -1.93, -1.93], ["B", 1.94, -0.09, -1.93]], "0": [["N", 1.29, 0.72, 0.72], ["N", -0.83, -1.23, 0.74], ["N", -0.83, 0.75, -1.23], ["N", 1.02, -1.09, -1.09], ["B", -0.1, 1.32, 1.33], ["B", -1.72, -0.23, 1.63], ["B", -1.72, 1.63, -0.23], ["B", 2.03, -0.22, 1.62], ["B", 2.04, 1.63, -0.22], ["B", 0.14, -2.06, 1.62], ["B", 0.15, 1.62, -2.06], ["B", -1.7, -0.22, -2.07], ["B", -1.7, -2.07, -0.22], ["N", -0.8, 2.52, 0.65], ["N", -0.8, 0.65, 2.52], ["N", -2.6, 0.68, 0.68]]}}}, "notes": {"on all the methods": ["Charges from +2 to 0 were calculated, in a supercell of 128 atoms whose images lie 10.2 Å apart. There, at one mean-value k-point, away from Γ, VASP relaxed 34 defect structures with PBEsol, and then, with r²SCAN, the best at each charge that the defect held. A relaxation stops, often at its first step in the second functional, once it is predicted to gain under 4 meV more in the first or 8 meV in the second (16 after its first step), and that gain is counted. One that runs out of steps may have up to 50 meV left. The size correction (after Kumagai and Oba) uses a static permittivity of 6.9. Of the structures in PBEsol, 20 began from random distortions, at charges of +2, +1 and 0. Where PBEsol left other forms near the best there, the lowest few were relaxed in r²SCAN too. Last, two in PBEsol began from the best structure of a nearby charge. That stage, with its finds carried to nearby charges, lowered the first supercell's own state by 0.27 eV at 0.", "Only the nearest neighbours are listed, so longer bonds may be left out.", "Every value leaves out spin–orbit coupling, which in r²SCAN hardly changes the host's gap.", "The host was relaxed with its symmetry kept. On a coarser k-mesh that both codes took, VASP's gap with the supercell's PAW files differs from our DFT code's in HSE06 by −0.008 eV (−0.1%), and in DD-RSH-CAM by −0.005 eV (−0.1%).", "DD-RSH-CAM's share of exact exchange comes from the electronic permittivity in r²SCAN, and wasn't made self-consistent. Fitted to the screening in the random-phase approximation on r²SCAN's bands, its inverse range is 1.65 Å⁻¹.", "The search can still miss a lower structure. In 91 settled defects of a random sample, twelve further random starting structures at each charge that they held lowered the least energy at some Fermi level by over 0.1 eV in 11, in r²SCAN's first supercell. The median of those falls was 0.4 eV (17% of the gap), and the largest 1.9 eV. Counting unstable charges too, 27 of 424 states fell by over 0.1 eV. This record's values include no such further random structures.", "At a charge of 0, the stage with random starts replaced the search's earlier state, for a gain of under 0.5 eV. That earlier state didn't go on to any larger supercell or hybrid, where it could be the lower. ", "To scale any error here, 0.1 eV is 1.7% of this crystal's gap in HSE06. The tests and other runs of ours that the methods' notes cite mostly used earlier builds of the programs."], "on r²SCAN": ["Aligned by the mean electrostatic potential, HSE06's valence-band top lies 0.70 eV below r²SCAN's, and its conduction-band bottom 0.11 eV above r²SCAN's, whose gap is 4.98 eV with the supercell's settings. Unless it is said below, a deep level stays put while those edges move, so its depth changes by that edge's shift.", "With r²SCAN, VASP also relaxed the states that are stable or nearly so in a larger supercell, of 280 atoms whose images lie 13.0 Å apart, and corrected them likewise. That changed their energies by −0.07 eV at +2, −0.04 eV at +1 and −0.05 eV at 0. The results include those changes, while the structures and the relaxation that follows a capture are the first cell's. Any other charge takes the change of the nearest one that was repeated. Counting from the valence-band top, the first cell alone gave (+2/+1) at 4.28 eV; (+1/0) at 4.60 eV.", "At a charge of +2, it has 4 N at 1.61 Å, where B had 4 N at 1.56 Å. At a charge of +1, with one unpaired electron and 38% of the atoms' spin on one P, it has 4 N at 1.64 to 1.74 Å, where B had 4 N at 1.56 Å. At a charge of 0, it has 4 N at 1.64 to 1.85 Å and 1 B at 1.88 Å, where B had 4 N at 1.56 Å, and lies 0.3 Å off the site.", "At a charge of +1 the defect can capture a hole from the valence-band top, which frees 4.31 eV. The atoms then move, by 1.4 amu^½ Å in mass-weighted distance, and give 1.48 eV to phonons, so the emission peaks at 2.84 eV. Of that relaxation, 0.18 eV is the correction for the cell's size, mostly for the ions' polarisation beyond it. The motion and its forces are only those within the cell. By the forces that set off that motion, the phonons' mean energy is 102 meV, and so the Huang–Rhys factor is 14. That makes the band 0.91 eV wide at half its height in the cold, and 0.93 eV at 300 K. The two states' parabolas cross 1.4 eV up, which is the classical barrier to capture without light. Any error in HSE06's gap passes into these energies. Stiff modes rule the phonons' mean energy, so the Huang–Rhys factor is a lower bound. In our tests of an earlier version of this method in GaN, emission peaks were 0.15 to 0.9 eV too low, or 4 to 26% of its gap.", "The search stops at a charge of 0, though the defect may have room for more electrons. So a level may be missing, and the formation energy too high where the Fermi level is high.", "N₂ is taken as no richer than at 1000 K and 1 bar, and all else is at 0 K. With the Fermi level less than 0.63 eV above the valence-band top its energy is below zero, so it would form until it had pushed the Fermi level back.", "The size correction reaches 1.6 eV in the first supercell, so the energy at a charge of +2 is less sure. HSE06 often makes so wide a gap too narrow, by a few tenths of an eV or, in the widest, by over 2 eV, so levels may lie further from one edge or both than is given, and one just inside the true gap may be missed. The edges' error also passes into the formation energies of charged states, and of those with a shallow or localised carrier.", "The chemical potentials rest on energies at 0 K in r²SCAN, by our DFT code, of the elements, the host and any competing phases, each relaxed within its symmetry and searched for lower magnetic states in small cells. Those phases were picked from lists of known and predicted crystals by earlier calculations and learned potentials' estimates, so one may have been missed. Unmeasured cells that seem to be only the host with a little of the guest weren't counted."], "on HSE06": ["Our DFT code then relaxed the perfect cell and three of the defect's structures in HSE06, on the same lattice. The perfect cell's atoms hardly moved. The valence-band top is the perfect cell's highest level, moved by HSE06's step from its k-point to the true top, and the gap of 5.8 eV is HSE06's by our DFT code.", "At each structure's end our DFT code searched for a lower electronic state, with the net spin free. The atoms were held in that search, so it can miss a state that is lower only once they have moved. For the states that count it found none more than 0.03 eV lower.", "With r²SCAN, VASP also relaxed the states that are stable or nearly so in a larger supercell, of 280 atoms whose images lie 13.0 Å apart, and corrected them likewise. That changed their energies by −0.07 eV at +2, −0.04 eV at +1 and −0.05 eV at 0. HSE06 wasn't run in that cell, and its energies at those charges are given the same changes. Any other charge takes the change of the nearest one that was repeated.", "As the Fermi level rises through the gap, the defect's charge goes from +2 to +1, then 0. (+2/+1) lies 4.28 eV above the valence-band top and 1.51 eV below the conduction-band bottom. (+1/0) lies 4.37 eV above the valence-band top and 1.42 eV below the conduction-band bottom. No negative state was found to be stable in the gap.", "Counting from the valence-band top, the study from r²SCAN's energies, in the same gap, has (+2/+1) at 4.31 eV; (+1/0) at 4.59 eV.", "At a charge of +2, it has 4 N at 1.63 Å, where B had 4 N at 1.56 Å. At a charge of +1, with one unpaired electron and 32% of the atoms' spin on one P, it has 4 N at 1.66 to 1.75 Å, where B had 4 N at 1.56 Å. At a charge of 0, it has 4 N at 1.66 to 1.84 Å and 1 B at 1.88 Å, where B had 4 N at 1.56 Å, and lies 0.3 Å off the site.", "The defect's own relaxation in HSE06 gained 0.02 eV at +2, 0.00 eV at +1 and 0.03 eV at 0.", "At a charge of +1 the defect can capture a hole from the valence-band top, which frees 4.28 eV. The atoms then move, by 1.4 amu^½ Å in mass-weighted distance, and give 1.49 eV to phonons, so the emission peaks at 2.79 eV. Of that relaxation, 0.18 eV is the correction for the cell's size, mostly for the ions' polarisation beyond it. The motion and its forces are only those within the cell. By the forces that set off that motion, the phonons' mean energy is 103 meV, and so the Huang–Rhys factor is 15. That makes the band 0.92 eV wide at half its height in the cold, and 0.94 eV at 300 K. The two states' parabolas cross 1.3 eV up, which is the classical barrier to capture without light. Any error in HSE06's gap passes into these energies. Stiff modes rule the phonons' mean energy, so the Huang–Rhys factor is a lower bound. This hybrid's light, as it's calculated here, wasn't checked against measurement.", "The search stops at a charge of 0, though the defect may have room for more electrons. So a level may be missing where the Fermi level is high.", "The charge +1 is stable by only 0.04 eV, which is within this method's error, so it may not be stable at all. HSE06 often makes so wide a gap too narrow, by a few tenths of an eV or, in the widest, by over 2 eV, so levels may lie further from one edge or both than is given, and one just inside the true gap may be missed."], "on DD-RSH-CAM": ["Our DFT code then relaxed the perfect cell and three of the defect's structures in DD-RSH-CAM, on the same lattice. The perfect cell's atoms hardly moved. The valence-band top is the perfect cell's highest level, moved by DD-RSH-CAM's step from its k-point to the true top, and the gap of 6.5 eV is DD-RSH-CAM's by our DFT code. DD-RSH-CAM's share of exact exchange falls from 100% at short range to 22% at long range, which is the inverse of the crystal's electronic permittivity, and is half way between at 0.3 Å.", "At each structure's end our DFT code searched for a lower electronic state, with the net spin free. The atoms were held in that search, so it can miss a state that is lower only once they have moved. For the states that count it found none more than 0.03 eV lower.", "With r²SCAN, VASP also relaxed the states that are stable or nearly so in a larger supercell, of 280 atoms whose images lie 13.0 Å apart, and corrected them likewise. That changed their energies by −0.07 eV at +2, −0.04 eV at +1 and −0.05 eV at 0. DD-RSH-CAM wasn't run in that cell, and its energies at those charges are given the same changes. Any other charge takes the change of the nearest one that was repeated.", "As the Fermi level rises through the gap, the defect's charge goes from +2 to +1, then 0. (+2/+1) lies 4.82 eV above the valence-band top and 1.72 eV below the conduction-band bottom. (+1/0) lies 4.89 eV above the valence-band top and 1.65 eV below the conduction-band bottom. No negative state was found to be stable in the gap.", "Counting from the valence-band top, the study from r²SCAN's energies, in HSE06's gap of 5.8 eV, has (+2/+1) at 4.31 eV; (+1/0) at 4.59 eV. That puts (+2/+1) 1.48 eV and (+1/0) 1.20 eV below HSE06's conduction-band bottom.", "At a charge of +2, it has 4 N at 1.62 Å, where B had 4 N at 1.56 Å. At a charge of +1, with one unpaired electron and 32% of the atoms' spin on one P, it has 4 N at 1.64 to 1.74 Å, where B had 4 N at 1.56 Å. At a charge of 0, it has 4 N at 1.65 to 1.83 Å and 1 B at 1.86 Å, where B had 4 N at 1.56 Å, and lies 0.3 Å off the site.", "The defect's own relaxation in DD-RSH-CAM gained 0.01 eV at +2, 0.00 eV at +1 and 0.03 eV at 0.", "At a charge of +1 the defect can capture a hole from the valence-band top, which frees 4.82 eV. The atoms then move, by 1.4 amu^½ Å in mass-weighted distance, and give 1.50 eV to phonons, so the emission peaks at 3.32 eV. Of that relaxation, 0.18 eV is the correction for the cell's size, mostly for the ions' polarisation beyond it. The motion and its forces are only those within the cell. By the forces that set off that motion, the phonons' mean energy is 103 meV, and so the Huang–Rhys factor is 15. That makes the band 0.92 eV wide at half its height in the cold, and 0.94 eV at 300 K. The two states' parabolas cross 1.8 eV up, which is the classical barrier to capture without light. Any error in DD-RSH-CAM's gap passes into these energies. Stiff modes rule the phonons' mean energy, so the Huang–Rhys factor is a lower bound. This hybrid's light, as it's calculated here, wasn't checked against measurement.", "The search stops at a charge of 0, though the defect may have room for more electrons. So a level may be missing where the Fermi level is high.", "The charge +1 is stable by only 0.03 eV, which is within this method's error, so it may not be stable at all."]}, "run_times": ["HSE06 single point, with a search for lower states, in our DFT code, 2 runs (128 atoms): 77 to 215 s each on 8 vCPUs (AMD EPYC).", "HSE06 relaxation, with a search for lower states, in our DFT code, 4 runs (128 atoms): 81 to 624 s each on 8 vCPUs (AMD EPYC, Intel Xeon).", "HSE06 band edges of the host in our DFT code (2 atoms): 5 s on 16 vCPUs (AMD EPYC).", "DD-RSH-CAM single point, with a search for lower states, in our DFT code, 2 runs (128 atoms): 130 to 271 s each on 8 vCPUs (AMD EPYC).", "DD-RSH-CAM relaxation, with a search for lower states, in our DFT code, 4 runs (128 atoms): 178 to 875 s each on 8 vCPUs (AMD EPYC, Intel Xeon).", "DD-RSH-CAM band edges of the host in our DFT code (2 atoms): 8 s on 16 vCPUs (AMD EPYC).", "HSE06 single point of a reference in our DFT code, 2 runs (4 to 12 atoms): 19 to 54 s each on 8 vCPUs (AMD EPYC, Intel Xeon).", "r²SCAN single point, with a search for lower states, in our DFT code, 4 runs (128 atoms): 38 to 96 s each on 8 vCPUs (AMD EPYC, Intel Xeon).", "r²SCAN single point of a reference in our DFT code, 2 runs (4 to 12 atoms): 3 to 4 s each on 8 vCPUs (AMD EPYC).", "G₀W₀ of the host in our DFT code (2 atoms): 7 s on 16 vCPUs (AMD EPYC).", "G₀W₀ of a doped supercell in our DFT code, 2 runs (128 atoms): 88 to 93 s each on 16 vCPUs (Intel Xeon)."]}